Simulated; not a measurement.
{"formula": "Hf2ZrNi2Pd2P4", "space_group": "Pm", "property": "plasma frequency and Fermi velocity", "method": {"name": "r²SCAN", "program": "The DFT code and BoltzTraP2 26.3.1", "known_error": "In our tests on 28 metals, its plasma frequencies missed the measured ones by 13% in the median and were mostly too high, most of all in the magnets Fe and FeSn, at 1.7 and 2.6 times the measured."}, "notes": ["BoltzTraP2 interpolated the bands from 2366 irreducible k-points. The sums over the Fermi surface are at 300 K, without spin–orbit coupling. The plasma frequency is Drude's, unscreened. All electrons are taken to have one mean free path λ, which isn't calculated. Correlations that make electrons heavier are left out."], "caution": "Some of these results are doubtful; see the notes after them.", "structure": {"cell": {"a": 6.408, "b": 3.742, "c": 7.154, "beta": 91.22}, "sites": [["Hf", "1a", 0, 0, 0], ["Hf", "1b", 0.4489, 0.5, 0.5287], ["Zr", "1a", 0.5057, 0, 0.1506], ["Ni", "1a", 0.6108, 0, 0.78], ["Ni", "1b", 0.348, 0.5, 0.8936], ["Pd", "1a", 0.1202, 0, 0.4101], ["Pd", "1b", 0.8247, 0.5, 0.2789], ["P", "1a", 0.2423, 0, 0.7293], ["P", "1a", 0.7282, 0, 0.4816], ["P", "1b", 0.2179, 0.5, 0.1964], ["P", "1b", 0.7139, 0.5, 0.937]], "relaxed_in": "r²SCAN", "starting_structure": "a calculated one from the Open Quantum Materials Database"}, "values": {"plasma_frequency_eV": 1.12, "rms_fermi_velocity_1e5_m_per_s": 2.14, "resistivity_times_mean_free_path_1e-16_ohm_m2": 97.5, "lowest_plasma_frequency_eV": 0.9, "highest_plasma_frequency_eV": 1.31, "resistivity_times_mean_free_path_along_best_axis_1e-16_ohm_m2": 81.8, "resistivity_times_mean_free_path_along_worst_axis_1e-16_ohm_m2": 139}, "ground_state": {"method": "r²SCAN", "program": "dft", "energy_above_hull_meV_per_atom": 46, "magnetic_order": "none"}, "notes_on_the_results": {"notes": ["The plasma frequency is 1.31 eV at 18° from [10−1], 1.12 along b and 0.90 at 12° from [101], with a root mean square of 1.12. On their own k-mesh, these sums have 0.16 states per eV and atom at the Fermi level.", "The resistivity times λ is 81.8 × 10⁻¹⁶ Ω m² at 16° from [10−1], 88.1 along b and 139 at 10° from [101], with a harmonic mean of 97.5.", "In this method it has few carriers, whose number rests on a slight overlap of the bands, so these figures are only rough."]}, "run_times": {"this_property": ["r²SCAN single point with band energies, 8 runs (11 atoms, 252 k-points): from 22 s (bands at 130 k-points) to 55 s (bands at 1,183 k-points) on 16 vCPUs (AMD EPYC), summing to 5.1 min.", "BoltzTraP2, band interpolation and Boltzmann transport, 4 runs (11 atoms, 4 bands): from 2 s (130 irreducible k-points) to 23 s (2,366 irreducible k-points) on 4 vCPUs (Intel Xeon), summing to 31 s.", "Together these used 83 vCPU-minutes."]}}